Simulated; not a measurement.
{"formula": "Au3InGaSb", "space_group": "P2_1/m", "property": "Mössbauer parameters", "of": {"nucleus": "197Au"}, "method": {"name": "r²SCAN", "program": "dft", "known_error": "Those of linear gold(I) were 11 to 38% too small, and those of square-planar gold(III) up to 1.9 mm/s off, most of all where the measured one is near zero."}, "notes": ["Spin–orbit coupling is left out, which can move the gradients at and beside Au, In and Sb. In our tests it moved some heavy elements' by next to nothing, and Bi's in Bi₂Se₃ by over half.", "Where the asymmetry is near 1, the signs and Vzz's axis say little.", "The line was fitted to shifts from −1.47 to +2.45 mm/s, so one outside that range may be further off."], "caution": "Some of these results are doubtful; see the notes after them.", "structure": {"cell": {"a": 7.828, "b": 3.892, "c": 8.144, "beta": 94.62}, "sites": [["Au", "2e", 0.1006, 0.25, 0.2071], ["Au", "2e", 0.3824, 0.25, 0.9306], ["Au", "2e", 0.7361, 0.25, 0.5519], ["In", "2e", 0.4714, 0.25, 0.297], ["Ga", "2e", 0.8287, 0.25, 0.9965], ["Sb", "2e", 0.1368, 0.25, 0.6634]], "relaxed_in": "r²SCAN", "starting_structure": "a calculated one from the Alexandria database"}, "values": {"sites": {"Au1": {"isomer_shift_mm_per_s": null, "quadrupole_splitting_mm_per_s": -0.48, "Vzz_1e21_V_per_m2": -4.08, "asymmetry": 0.87, "Vzz_axis": "towards a neighbouring In"}, "Au2": {"isomer_shift_mm_per_s": null, "quadrupole_splitting_mm_per_s": 1.44, "Vzz_1e21_V_per_m2": 11.9, "asymmetry": 0.96, "Vzz_axis": "at 53° to its shortest bond (to Ga)"}, "Au3": {"isomer_shift_mm_per_s": null, "quadrupole_splitting_mm_per_s": 0.64, "Vzz_1e21_V_per_m2": 5.51, "asymmetry": 0.74, "Vzz_axis": "at 25° to its shortest bond (to In)"}}}, "ground_state": {"method": "r²SCAN", "program": "dft", "energy_above_hull_meV_per_atom": 57, "magnetic_order": "none"}, "notes_on_the_results": {"notes": ["The parameters are for atoms at rest. Velocities are for the γ ray of 77.3 keV. The splitting has the sign of eQVzz, for the ground level's tabulated quadrupole moment Q of +547 mb (Stone, IAEA, INDC(NDS)-0833, 2021). A site's number counts its element's sites in the structure's order.", "At Au1 the isomer shift comes out as +3.43 mm/s.", "At Au1, a coarser mesh of k-points changes the quadrupole splitting by 0.04 mm/s.", "At Au2 the isomer shift comes out as +2.92 mm/s.", "At Au3 the isomer shift comes out as +3.23 mm/s.", "At Au3, a coarser mesh of k-points changes the quadrupole splitting by 0.06 mm/s.", "By Löwdin's projections in the DFT code, Au1's d orbitals hold 9.60 electrons, and dxy + dx²−y² − (dxz + dyz)/2 − dz² is +0.01, with z along the axis of Vzz; Au2's d orbitals hold 9.61 electrons, and dxy + dx²−y² − (dxz + dyz)/2 − dz² is −0.02, with z along the axis of Vzz; Au3's d orbitals hold 9.65 electrons, and dxy + dx²−y² − (dxz + dyz)/2 − dz² is −0.02, with z along the axis of Vzz. These counts move charge from anions to cations, so they compare only between sites with like neighbours, and to about 0.03 electron. A positive imbalance makes Vzz more positive, but uneven p orbitals, which aren't counted, often outweigh it.", "The isomer shift is against a source in Pt, from the density at the nucleus by a straight line that is fitted to the measured shifts of 12 sites. It misses those by nearly a fifth of their range, so the shift isn't given as a value."]}, "run_times": {"this_property": ["r²SCAN single point with electric field gradients (12 atoms, 784 k-points): 60 s on 16 vCPUs (Intel Xeon).", "r²SCAN single point with electric field gradients on a coarser k-mesh as a check (12 atoms, 378 k-points): 73 s on 4 vCPUs (Intel Xeon).", "r²SCAN single point (12 atoms, 378 k-points): 26 s on 16 vCPUs (AMD EPYC).", "Together these used 28 vCPU-minutes."]}}